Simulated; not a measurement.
{"formula": "Sc2CuZn", "space_group": "P4/mmm", "property": "relaxed structure and formation energy", "method": {"name": "r²SCAN", "program": "dft", "known_error": "On alloys and other crystals with few anions or none in our tests, it missed measured formation enthalpies by 0.05 eV per atom and volumes by 1.5% on average. Its competing phases and elements may have used any of our builds. Put on one zero, their energies agreed within 0.13 meV per atom in nine of ten, but about one magnetic run in fifty ended in another state."}, "notes": ["A learned potential took the relaxation's first steps, and DFT finished it. No distortion of lower symmetry was looked for, except any that an order of spins or orbitals brings, so the crystal may be unstable against one.", "The hull is built from a list of measured and predicted phases of these elements, in the same method. Most of those were relaxed by a learned potential and then loosely by DFT, which in a few left the potential's cell as it was.", "In our tests the cohesive energies of 22 transition metals missed by 0.4 eV per atom on average, and a compound carries its elements' errors in proportion.", "The states at the Fermi level are averaged over about 0.1 eV.", "The formation energy is relative to hcp Sc (ferromagnetic in r²SCAN, unlike the real metal; the moments lower that metal by about 40 meV per Sc atom), fcc Cu and hcp Zn."], "values": {"formation_energy_eV_per_atom": -0.336, "energy_above_hull_meV_per_atom": 3, "cohesive_energy_eV_per_atom": 3.69, "band_gap_eV": 0.0, "states_at_fermi_level_per_eV_per_atom": 0.65, "unenhanced_sommerfeld_coefficient_mJ_per_K2_per_mol_of_atoms": 1.54, "density_g_per_cm3": 5.13, "volume_Å3_per_atom": 17.71, "magnetic_order": "none", "dimensions_of_bonding": 3, "is_polar": false, "nearest_neighbours_Å": {"Sc–Cu": 2.81, "Sc–Zn": 2.88}, "neighbours": {"Sc": "4 Cu at 2.81 Å, 4 Zn at 2.88 Å and 6 Sc (1 at 3.17, 4 at 3.28 and 1 at 3.41 Å)", "Cu": "8 Sc at 2.81 Å, 4 Cu at 3.28 Å and 2 Zn at 3.29 Å", "Zn": "8 Sc at 2.88 Å, 4 Zn at 3.28 Å and 2 Cu at 3.29 Å"}, "lowest_mixture_of_other_formulas": [{"formula": "ScCu", "space_group": "Pm-3m", "share_of_atoms": 0.5, "formation_energy_eV_per_atom": -0.27, "structure_is_from": "the Materials Project"}, {"formula": "ScZn", "space_group": "Pm-3m", "share_of_atoms": 0.5, "formation_energy_eV_per_atom": -0.407, "structure_is_from": "the Materials Project"}], "energy_above_that_mixture_meV_per_atom": 3}, "structure": {"cell": {"a": 3.281, "c": 6.579}, "sites": [["Sc", "2g", 0, 0, 0.2409], ["Cu", "1c", 0.5, 0.5, 0], ["Zn", "1d", 0.5, 0.5, 0.5]], "relaxed_in": "r²SCAN", "before_relaxation": {"source": "a calculated one from the Alexandria database", "space_group": "P4/mmm", "cell": {"a": 3.321, "c": 6.551}, "sites": [["Sc", "2g", 0, 0, 0.2434], ["Cu", "1c", 0.5, 0.5, 0], ["Zn", "1d", 0.5, 0.5, 0.5]]}}, "notes_on_the_results": {"notes": ["Another structure of this formula, one from the Materials Project in space group Fm-3m, lies 9 meV per atom above the crystal.", "No lower state came from starting with parallel or opposed spins."]}, "run_times": {"relaxation_and_ground_state": ["The learned potential PET-MAD, first guess at the structure, which DFT may not use (4 atoms): 14 s on 4 vCPUs (AMD EPYC).", "r²SCAN single point, 12 runs: from 6 s (4 atoms, 432 k-points, light settings) to 17 s (8 atoms, 256 k-points, spin-polarised, light settings) on 4 vCPUs (AMD EPYC), summing to 2.0 min.", "r²SCAN relaxation (4 atoms, 512 k-points, 5 steps): 12 s on 4 vCPUs (AMD EPYC).", "r²SCAN relaxation (4 atoms, 2,744 k-points, 5 steps): 12 s on 16 vCPUs (AMD EPYC).", "r²SCAN single point with band energies (4 atoms, 576 k-points, bands at 269 k-points): 9 s on 4 vCPUs (AMD EPYC).", "Together these used 14 vCPU-minutes."]}}